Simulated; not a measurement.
{"reaction": "Al(SH)3 → Al(SH)2 + SH", "what": "Loss of SH from tris(sulfanyl)aluminium as a radical, in the gas", "ligands": {"SH": "sulfanyl"}, "about": "Each species is calculated as one uncharged molecule in vacuum, in its lowest form found, whatever its form in a real solid, liquid or vapour. Molecules are chosen to fill series, and some have never been made.", "series": ["Loss of SH from M(SH)3 as a radical, in the gas", "Loss of X from AlX3 as a radical, in the gas", "Loss of SH from Al(SH)Z2 as a radical, in the gas"], "method": {"program": "The DFT code, in Gaussian basis sets, with all electrons and scalar relativity (X2C).", "structures": "Shapes, conformers and spins were searched with the learned potential OrbMol-v2. The lowest few of each spin were then relaxed in PBE0-D3(BJ), which also gave the harmonic vibrations. That used x2c-TZVPPall on C and H, and the energies' basis on other atoms.", "energies": "Single points on those structures, each with a search for lower electronic states, in x2c-TZVPPall (quadruple zeta from K on) with added diffuse functions, and with no counterpoise correction. Open shells are unrestricted, and so is a singlet where that lowers it. Each species has the spin that is lowest in ωB97M-V, which is the main method. ωB97M(2) is a double hybrid.", "CCSD(T)": "On restricted Hartree–Fock orbitals, in x2c-TZVPPall, plus MP2's change on going to x2c-QZVPPall with added diffuse functions. Hf to Hg instead have cc-pwCVTZ-PP and cc-pwCVQZ-PP, with core potentials. The valence is correlated, with any shells just under it, and the rest is frozen. It isn't extrapolated to a complete basis.", "thermal_terms": "An ideal gas at 1 bar, of rigid rotors with PBE0-D3(BJ)'s unscaled harmonic vibrations. The entropy of modes under about 100 cm⁻¹ is damped by Grimme's formula. Only one conformer counts, so entropies and free energies of floppy molecules are rough. All the methods share these terms, and the spin–orbit shift.", "charges_and_bond_orders": "Intrinsic charges and spin populations come from the DFT code's own form of intrinsic atomic orbitals, and bond orders are Wiberg–Mayer indices in similar orbitals.", "spin_orbit_coupling": "Only degenerate radicals' first-order lowering is counted, from their PBE0 orbitals, or for a free atom from the DFT code's built-in PBE atom."}, "check_against_measurements": "This reaction counts as unchecked, as the check had too few cases like it. On 36 measured main-group bond enthalpies (nearly all to H, halogens or alkyls, and none of them to Ga or In), ωB97M-V is off by a mean of 10 kJ/mol (3.1%), and passes the marks that were set beforehand.", "check_of_the_search": "Of 139 random reactions that were searched again, with 2.5 times the effort and other random starts, 0 of 263 species and 2 of 32 saddles came out over 4 kJ/mol lower. The largest fall in a barrier was 41 kJ/mol (13%). The reaction enthalpies moved by a mean of 0.1 kJ/mol (0.04%). That leaves out 1 whose repeat hadn't ended.", "products_less_reactants": {"enthalpy_at_298_K_kJ_per_mol": {"ωB97M-V": 393.4, "PBE0-D3(BJ)": 376.3, "r²SCAN-D4": 373.6, "ωB97M(2)": 388.9, "CCSD(T)": 384.7}, "agreement": "The 5 values agree on its sign. They span 20 kJ/mol, or 5% of ωB97M-V's.", "its_parts_kJ_per_mol": {"ωB97M-V electronic energy": 402.1, "spin–orbit shift": -2.3, "PBE0-D3(BJ) zero-point energy": -9.5, "heating to 298 K": 3.2}, "PBE0-D3(BJ)_entropy_at_298_K_J_per_mol_K": 151, "ωB97M-V_Gibbs_energy_at_1_bar_kJ_per_mol": {"298 K": 348, "500 K": 317, "700 K": 286}, "D3(BJ)_dispersion's_part_of_PBE0's_value_kJ_per_mol": 6.9}, "the_broken_bond_in_PBE0-D3(BJ)": {"ligand": "SH", "distances_Å": {"Al–S": 2.176}, "bond_order": 1.03, "relaxed_force_constant_N_per_m": 225, "ligand's_intrinsic_charge_e": -0.26, "ligand's_Bader_charge_e": -0.76, "electronic_energy_to_part_the_unrelaxed_fragments_kJ_per_mol": 388, "their_relaxation_afterwards_kJ_per_mol": {"the rest": -5, "the ligand": 0}}, "ceilings_on_the_rate": {"method": "A rough ceiling, as no path was searched: the equilibrium constant, times the rate at which the two products would rejoin if every collision of hard spheres 5 Å across did so, and at most kT/h. A barrier to rejoining, a change of spin or the need to line up makes the real rate lower, perhaps by powers of ten. It's the forward rate alone, in the high-pressure limit, so a small molecule at a reactor's pressure can be far slower, and a surface far faster. The rates aren't checked against measurements, and an error of 10 kJ/mol changes one 8-fold at 300 °C. The methods share their entropies, whose error can be tenfold too, and isn't in the spread.", "200 °C": {"log10_of_the_rate_per_s": {"ωB97M-V": -25.6, "PBE0-D3(BJ)": -23.7, "r²SCAN-D4": -23.4, "ωB97M(2)": -25.1, "CCSD(T)": -24.6}, "spread_across_methods_in_powers_of_ten": 2.2, "in_ωB97M-V": {"set_by": "the products' parting", "ΔH_kJ_per_mol": 393, "log10_of_the_prefactor_of_exp(−ΔH/RT)_per_s": 17.8}}, "300 °C": {"log10_of_the_rate_per_s": {"ωB97M-V": -18.0, "PBE0-D3(BJ)": -16.5, "r²SCAN-D4": -16.2, "ωB97M(2)": -17.6, "CCSD(T)": -17.2}, "spread_across_methods_in_powers_of_ten": 1.8, "in_ωB97M-V": {"set_by": "the products' parting", "ΔH_kJ_per_mol": 392, "log10_of_the_prefactor_of_exp(−ΔH/RT)_per_s": 17.7}}, "400 °C": {"log10_of_the_rate_per_s": {"ωB97M-V": -12.7, "PBE0-D3(BJ)": -11.4, "r²SCAN-D4": -11.2, "ωB97M(2)": -12.4, "CCSD(T)": -12.1}, "spread_across_methods_in_powers_of_ten": 1.5, "in_ωB97M-V": {"set_by": "the products' parting", "ΔH_kJ_per_mol": 391, "log10_of_the_prefactor_of_exp(−ΔH/RT)_per_s": 17.6}}}, "species": [{"species": "Al(SH)3", "name": "tris(sulfanyl)aluminium", "formula": "H3AlS3", "spin": "singlet", "starts_relaxed": {"by the learned potential": 32, "by DFT, until clearly higher": 4}, "in_PBE0-D3(BJ)": {"bonds_to_the_centre": [{"ligand": "SH", "count": 3, "distances_Å": {"Al–S": 2.176}, "bond_order": 1.03, "relaxed_force_constant_N_per_m": 225, "ligand's_intrinsic_charge_e": -0.26}], "angles_degrees": {"S–Al–S": [120]}, "centre's_charge_e": {"intrinsic": 0.78, "Bader": 2.27}, "dipole_moment_D": 0.02, "highest_filled_level_eV": -7.79, "orbital_gap_eV": 6.81, "zero_point_energy_kJ_per_mol": 74.9, "entropy_at_298_K_J_per_mol_K": 357, "strongest_harmonic_infrared_bands_[cm⁻¹,km/mol]": [[119, 15], [184, 10], [544, 174], [689, 79], [2701, 9]], "atoms_Å": "Al 0.000 0.000 0.000; S 1.034 1.821 0.593; H 2.101 1.147 1.054; S 0.930 -1.937 0.343; H -0.101 -2.604 -0.204; S -1.962 0.117 -0.933; H -1.977 1.460 -0.884"}}, {"species": "Al(SH)2", "name": "bis(sulfanyl)aluminium", "formula": "H2AlS2", "spin": "doublet", "⟨S²⟩_in_ωB97M-V": 0.752, "starts_relaxed": {"by the learned potential": 32, "by DFT, until clearly higher": 3}, "in_PBE0-D3(BJ)": {"bonds_to_the_centre": [{"ligand": "SH", "count": 2, "distances_Å": {"Al–S": 2.198}, "bond_order": 1.1, "relaxed_force_constant_N_per_m": 201, "ligand's_intrinsic_charge_e": -0.25}], "angles_degrees": {"S–Al–S": [114]}, "centre's_charge_e": {"intrinsic": 0.5, "Bader": 1.49}, "centre's_intrinsic_spin_population": 0.82, "dipole_moment_D": 2.14, "highest_filled_level_eV": -6.12, "orbital_gap_eV": 3.15, "zero_point_energy_kJ_per_mol": 49.2, "entropy_at_298_K_J_per_mol_K": 312, "strongest_harmonic_infrared_bands_[cm⁻¹,km/mol]": [[258, 12], [420, 17], [527, 120], [613, 7], [2708, 13]], "atoms_Å": "Al 0.000 0.000 0.000; S -0.276 -0.775 -2.038; H 0.867 -0.228 -2.485; S -1.617 -0.548 1.384; H -1.055 0.096 2.420"}}, {"species": "SH", "name": "sulfanyl radical", "formula": "HS", "smiles": "[SH]", "spin": "doublet", "⟨S²⟩_in_ωB97M-V": 0.753}], "run_times": ["search over shapes, conformers and spins, with the learned potential OrbMol-v2, 3 runs (2 to 7 atoms): 11 to 49 s each on 4 vCPUs (AMD EPYC, Intel Xeon).", "PBE0-D3(BJ) relaxations and vibrations, in the DFT code, 3 runs (2 to 7 atoms): 5 to 196 s each on 4 vCPUs (AMD EPYC).", "single points in four functionals, with PBE0's charges and bond orders, in the DFT code, 3 runs (2 to 7 atoms): 8 to 74 s each on 4 vCPUs (AMD EPYC).", "CCSD(T) in a triple-zeta basis, and MP2 in a quadruple-zeta one, in the DFT code, 2 runs (5 to 7 atoms): 19 to 23 s each on 8 vCPUs (AMD EPYC).", "CCSD(T) in a triple-zeta basis, and MP2 in a quadruple-zeta one, in the DFT code (2 atoms): 4 s on 4 vCPUs (AMD EPYC).", "PBE0-D3(BJ) single points of the two unrelaxed fragments, in the DFT code (5 atoms): 7 s on 4 vCPUs (AMD EPYC)."]}